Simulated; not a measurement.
{"formula": "ZnInAlF6", "space_group": "Imma", "property": "relaxed structure and formation energy", "method": {"name": "r²SCAN", "program": "dft", "known_error": "On oxides and halides in our tests, it missed measured formation enthalpies by 0.07 eV per atom and volumes by 1% on average. Its competing phases and elements may have used any of our builds. Put on one zero, their energies agreed within 0.13 meV per atom in nine of ten, but about one magnetic run in fifty ended in another state."}, "notes": ["The hull is built from a list of measured and predicted phases of these elements, in the same method. Most of those were relaxed by a learned potential and then loosely by DFT, which in a few left the potential's cell as it was.", "A label such as F1 counts that element's sites, in the structure's order.", "Our list of phases has no other structure of this formula, so none was compared.", "The gap of a halide in r²SCAN is typically 25 to 35% too narrow, by our tests."], "caution": "Some of these results are doubtful; see the notes after them.", "values": {"formation_energy_eV_per_atom": -2.985, "energy_above_hull_meV_per_atom": 15, "cohesive_energy_eV_per_atom": 4.4, "band_gap_eV": 4.33, "gap_is_direct": false, "least_direct_gap_eV": 4.41, "density_g_per_cm3": 4.21, "volume_Å3_per_atom": 14.06, "magnetic_order": "none", "dimensions_of_bonding": 3, "is_polar": false, "nearest_neighbours_Å": {"Al–F": 1.79, "Zn–F": 2.02, "In–F": 2.48}, "neighbours": {"Zn": "6 F at 2.02 Å [ZnF₆ octahedron, angles 86 to 94°]", "In": "1 F at 2.48 Å [4 more F at 3.10 Å]", "Al": "6 F (4 at 1.79 and 2 at 1.82 Å) [AlF₆ octahedron]", "F1": "2 Al at 1.82 Å (151° apart)", "F2": "2 Zn at 2.02 Å (125° apart) and 1 In at 2.48 Å", "F3": "1 Al at 1.79 Å and 1 Zn at 2.02 Å (Al–F–Zn 137°)"}, "shortest_distances_of_other_pairs_Å": {"Al–Al": 3.53, "Zn–Al": 3.55, "Zn–Zn": 3.58, "Zn–In": 3.86, "In–In": 3.97}, "lowest_mixture_of_other_formulas": [{"formula": "AlF3", "space_group": "R-3c", "share_of_atoms": 0.444, "formation_energy_eV_per_atom": -3.87, "structure_is_from": "the Materials Project"}, {"formula": "ZnF2", "space_group": "P4_2/mnm", "share_of_atoms": 0.333, "formation_energy_eV_per_atom": -2.591, "structure_is_from": "the Materials Project"}, {"formula": "InF2", "space_group": "C2/c", "share_of_atoms": 0.167, "formation_energy_eV_per_atom": -2.498, "structure_is_from": "Alexandria"}, {"formula": "In", "share_of_atoms": 0.056}], "energy_above_that_mixture_meV_per_atom": 15}, "structure": {"cell": {"a": 7.051, "b": 7.157, "c": 10.034}, "sites": [["Zn", "4a", 0, 0, 0], ["In", "4e", 0, 0.25, 0.6594], ["Al", "4c", 0.25, 0.25, 0.25], ["F", "4e", 0, 0.25, 0.2958], ["F", "4e", 0, 0.25, 0.9063], ["F", "16j", 0.2085, 0.0708, 0.1286]], "relaxed_in": "r²SCAN", "before_relaxation": {"source": "a calculated one from the Alexandria database", "space_group": "Imma", "cell": {"a": 7.155, "b": 7.272, "c": 10.194}, "sites": [["Zn", "4a", 0, 0, 0], ["In", "4e", 0, 0.25, 0.6542], ["Al", "4c", 0.25, 0.25, 0.25], ["F", "4e", 0, 0.25, 0.2936], ["F", "4e", 0, 0.25, 0.9064], ["F", "16j", 0.2114, 0.0715, 0.1284]]}}, "notes_on_the_results": {"notes": ["A learned potential took the relaxation's first steps, and DFT finished it. Its relaxation looked for no distortion of lower symmetry, except any that an order of spins or orbitals brings. A separate calculation of its harmonic phonons, in the same method, gave an imaginary mode. That may mean that the crystal would distort at 0 K. These values are for the structure as given.", "Through its 6 F, Zn shares corners with 2 Zn (Zn–F–Zn 125°) and 4 Al. Through its 6 F, Al shares corners with 4 Zn and 2 Al (Al–F–Al 151°). That count leaves out In.", "The formation energy is relative to hcp Zn, tetragonal In, fcc Al and F₂ molecules.", "No moments survive from a start with parallel spins.", "The band gap is indirect, from a point near k = (0, 0.67, 0) to a point near k = (0.25, 0, 1). The least direct gap lies at a point near k = (0.17, 0, 1). Here k is in the reciprocal axes of the conventional cell."]}, "run_times": {"relaxation_and_ground_state": ["The learned potential PET-MAD, first guess at the structure, which DFT may not use (18 atoms): 15 s on 4 vCPUs (Intel Xeon).", "r²SCAN single point (18 atoms, 48 k-points, spin-polarised): 20 s on 4 vCPUs (AMD EPYC).", "r²SCAN relaxation, 2 runs (18 atoms): 7 s (144 k-points, 2 steps) and 13 s (48 k-points, 7 steps) on 16 vCPUs (AMD EPYC).", "r²SCAN single point with band energies (18 atoms, 48 k-points, bands at 56 k-points): 11 s on 16 vCPUs (AMD EPYC).", "r²SCAN single point with band energies (18 atoms, 48 k-points, bands at 15 k-points): 14 s on 4 vCPUs (AMD EPYC).", "Together these used 12 vCPU-minutes."]}}